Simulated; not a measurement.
{"formula": "La2Fe2Si2N", "space_group": "C2/m", "property": "plasma frequency and Fermi velocity", "method": {"name": "r²SCAN", "program": "The DFT code and BoltzTraP2 26.3.1", "known_error": "In our tests on 28 metals, its plasma frequencies missed the measured ones by 13% in the median and were mostly too high, most of all in the magnets Fe and FeSn, at 1.7 and 2.6 times the measured."}, "notes": ["BoltzTraP2 interpolated the bands from 3865 irreducible k-points. The sums over the Fermi surface are at 300 K, without spin–orbit coupling, averaged over magnetic domains. The plasma frequency is Drude's, unscreened. All electrons are taken to have one mean free path λ, which isn't calculated. Correlations that make electrons heavier are left out.", "These are the figures of the magnetic order that is given, and can change much with that order.", "The remaining notes are on the crystal's structure and ground state.", "r²SCAN can give a metal moments that are too large, or that the real one lacks, and can choose the wrong order."], "caution": "The crystal's structure or ground state is in some doubt; see the notes after the results.", "structure": {"cell": {"a": 11.2, "b": 3.996, "c": 7.112, "beta": 126.93}, "sites": [["La", "4i", 0.4461, 0, 0.7051], ["Fe", "4i", 0.1885, 0, 0.0807], ["Si", "4i", 0.1819, 0, 0.7401], ["N", "2a", 0, 0, 0]], "relaxed_in": "r²SCAN", "starting_structure": "a calculated one, made by putting other elements into a structure from the Materials Project or the Crystallography Open Database and relaxing it with the learned potential PET-OMat"}, "values": {"plasma_frequency_eV": 1.7, "rms_fermi_velocity_1e5_m_per_s": 2.3, "resistivity_times_mean_free_path_1e-16_ohm_m2": 42.2, "lowest_plasma_frequency_eV": 1.44, "highest_plasma_frequency_eV": 1.95, "resistivity_times_mean_free_path_along_best_axis_1e-16_ohm_m2": 34.4, "resistivity_times_mean_free_path_along_worst_axis_1e-16_ohm_m2": 55.4}, "ground_state": {"method": "r²SCAN", "program": "dft", "energy_above_hull_meV_per_atom": 73, "magnetic_order": "antiferromagnetic"}, "notes_on_the_results": {"notes": ["The plasma frequency is 1.95 eV at 4° from the normal to the bc plane, 1.67 along b and 1.44 at 4° from c, with a root mean square of 1.70. On their own k-mesh, these sums have 0.38 states per eV and atom at the Fermi level.", "The resistivity times λ is 34.4 × 10⁻¹⁶ Ω m² at 4° from the normal to the bc plane, 41.8 along b and 55.4 at 4° from c, with a harmonic mean of 42.2.", "The remaining notes are on the crystal's structure and ground state.", "In its magnetic order, a distortion strains the crystal by up to 0.3% and shifts atoms by up to 0.03 Å, which is averaged out in the structure that is given."]}, "run_times": {"this_property": ["r²SCAN single point with band energies, 13 runs (14 atoms, 432 k-points, spin-polarised): from 67 s (bands at 166 k-points) to 2.1 min (bands at 644 k-points) on 16 vCPUs (AMD EPYC), summing to 21 min.", "BoltzTraP2, band interpolation and Boltzmann transport, 3 runs (14 atoms, 12 bands): from 3 s (166 irreducible k-points) to 8 s (1,262 irreducible k-points) on 4 vCPUs (Intel Xeon), summing to 14 s.", "BoltzTraP2, band interpolation and Boltzmann transport (14 atoms, 12 bands, 3,865 irreducible k-points): 31 s on 32 vCPUs (Intel Xeon).", "Together these used 5.9 vCPU-hours."]}}